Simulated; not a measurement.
{"formula": "C12H4Br4O2", "space_group": "P2_1/c", "property": "electric field gradients and quadrupole couplings", "method": {"name": "r²SCAN+rVV10", "program": "dft", "known_error": "In our tests on 74 crystals, 83 quadrupole couplings of various elements lay typically 10% from the measured ones, and within 25% four times in five, though small ones can be far off."}, "notes": ["The gradients are for atoms at rest. Vzz is the tensor's principal value of largest size. A coupling is the size of eQVzz/h, for the isotope's tabulated quadrupole moment Q (Stone, IAEA, INDC(NDS)-0833, 2021). A site's number counts its element's sites in the structure's order.", "Our tests had no ²H. Where water or a CH₃, NH₃ or NH₄ group turns, a measured coupling is an average, and can be far smaller."], "caution": "The crystal's structure or ground state is in some doubt; see the notes after the results.", "structure": {"cell": {"a": 4.842, "b": 10.615, "c": 12.567, "beta": 104.23}, "sites": [["C", "4e", 0.0252, 0.0338, 0.3545], ["C", "4e", 0.0571, 0.5417, 0.0436], ["C", "4e", 0.0717, 0.618, 0.2268], ["C", "4e", 0.2556, 0.6385, 0.0325], ["C", "4e", 0.2688, 0.7207, 0.2189], ["C", "4e", 0.3548, 0.7216, 0.1147], ["H", "4e", 0.1685, 0.5394, 0.8414], ["H", "4e", 0.3222, 0.6492, 0.957], ["O", "4e", 0.3532, 0.7015, 0.7916], ["Br", "4e", 0.056, 0.1113, 0.1436], ["Br", "4e", 0.3947, 0.1486, 0.9015]], "relaxed_in": "r²SCAN+rVV10", "starting_structure": "a measured one from the Crystallography Open Database"}, "values": {"sites": {"C1": {"Vzz_1e21_V_per_m2": 3.07, "asymmetry": 0.41}, "C2": {"Vzz_1e21_V_per_m2": 3.17, "asymmetry": 0.04}, "C3": {"Vzz_1e21_V_per_m2": -3.28, "asymmetry": 0.59}, "C4": {"Vzz_1e21_V_per_m2": 3.15, "asymmetry": 0.41}, "C5": {"Vzz_1e21_V_per_m2": 3.66, "asymmetry": 0.04}, "C6": {"Vzz_1e21_V_per_m2": -3.22, "asymmetry": 0.54}, "H1": {"Vzz_1e21_V_per_m2": 2.74, "asymmetry": 0.09, "isotope": "2H", "quadrupole_coupling_size_MHz": 0.189, "highest_NQR_line_MHz": 0.146}, "H2": {"Vzz_1e21_V_per_m2": 2.72, "asymmetry": 0.09, "isotope": "2H", "quadrupole_coupling_size_MHz": 0.188, "highest_NQR_line_MHz": 0.146}, "O": {"Vzz_1e21_V_per_m2": -17.9, "asymmetry": 0.17, "isotope": "17O", "quadrupole_coupling_size_MHz": 11.1, "highest_NQR_line_MHz": 3.31}, "Br1": {"Vzz_1e21_V_per_m2": 75.8, "asymmetry": 0.19, "Vzz_axis": "towards a neighbouring C", "isotope": "79Br", "quadrupole_coupling_size_MHz": 566, "highest_NQR_line_MHz": 285}, "Br2": {"Vzz_1e21_V_per_m2": 76.0, "asymmetry": 0.21, "Vzz_axis": "towards a neighbouring C", "isotope": "79Br", "quadrupole_coupling_size_MHz": 568, "highest_NQR_line_MHz": 286}}}, "ground_state": {"method": "r²SCAN+rVV10", "program": "dft", "energy_above_hull_meV_per_atom": 312, "magnetic_order": "none"}, "notes_on_the_results": {"notes": ["By Löwdin's projections, Br1's p orbital along the axis of Vzz holds 1.18 electrons, and the two across it 1.92 each on average; Br2's p orbital along the axis of Vzz holds 1.18 electrons, and the two across it 1.92 each on average. These counts move charge from anions to cations, so they compare only between sites with like neighbours, and to about 0.03 electron. In our tests such counts followed large changes of a gradient, but not always those of about 10%.", "The remaining notes are on the crystal's structure and ground state.", "In our tests on crystals of molecules, so narrow a gap in r²SCAN+rVV10 was typically 25 to 40% narrower than HSE06's, which may itself be too narrow."]}, "run_times": {"this_property": ["r²SCAN+rVV10 single point with electric field gradients (44 atoms, 72 k-points): 19 s on 16 vCPUs (AMD EPYC).", "r²SCAN+rVV10 single point (44 atoms, 72 k-points): 22 s on 16 vCPUs (AMD EPYC).", "Together these used 11 vCPU-minutes."]}}